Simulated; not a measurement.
{"step": "WO(C2H5)Cl3* + H* → WOCl3* + C2H6*", "face": "W(110)", "about": "Part of a network of reactions for the thermal atomic layer deposition of W on itself. The slab was cut from the crystal at rev-vdW-DF2's lattice (a = 3.172 Å), and is 6.7 Å thick, with its lowest 50% of atoms held. In rev-vdW-DF2's tests of this slab with Cl, CO and an adatom, a finer k-mesh than the energies' moved an energy of adsorption by up to 0.04 eV (2.1%), a wider cell (where the site was the same) by 0.010 eV (0.5%), and more held layers by 0.02 eV (0.8%), where the percentages are of those energies' mean size.", "method": "Plane-wave PAW DFT in our DFT code. rev-vdW-DF2 made the structures and vibrations, from starts that learned potentials proposed, and r²SCAN+rVV10, optB88-vdW and RPBE are single points on those structures. optB88-vdW is close kin to rev-vdW-DF2, so their agreement shows little, and RPBE has no dispersion, so it binds large fragments too weakly. A star marks what is adsorbed. Each fragment is alone in its cell on a clean face, where a film that grows is crowded and rough. Energies are electronic, with no zero-point energy unless they say so. The slab is W64, with its lowest 32 atoms held, in a cell of 1.14 nm² by 27.5 Å, with a dipole correction. Its k-mesh is 3×3 for structures and 3×3 for energies, which are extrapolated from a Gaussian smearing of 0.2 eV. Each energy had a search for lower electronic states. rev-vdW-DF2's also tested for a magnet, and the other methods have spin only where it found one. Wavenumbers are with the slab held still, so by the reduced mass the stretch of a bond to one of its atoms is too low, by up to about half where that atom is much the lighter. Reactants and products are each at their lowest found, and apart, from runs that aren't among those timed here. Atoms count as bonded within 1.22 times the sum of their covalent radii plus 0.1 Å, and hollows of different stacking aren't told apart.", "search": "The learned potential PET-MAD began 36 scans and 80 guesses with the bonds half made, and refined the lowest, which it also tried at 24 other places. Another learned potential climbed from 32 copies of the lowest tops. A second search began from a low pose of WO(C2H5)Cl3* that DFT had relaxed. DFT tried 4 of the lowest paths, and a lower one may exist. Moves between sites and conformers are taken to be faster than the step. One calculator jumped between all these structures, which is the likely cause of any warning on its trajectory's energy.", "known_errors": ["Against 15 barriers of small molecules on Ru, Rh, Ir and NiAl, derived from measurements (three are those of functionals that match molecular beams, one of them RPBE), the mean absolute error was 0.41 eV (46% of the mean size) in rev-vdW-DF2, 0.50 (55%) in r²SCAN+rVV10, 0.35 (39%) in optB88-vdW and 0.16 (18%) in RPBE. On average rev-vdW-DF2 put the 7 from the gas 0.56 eV (77%) too low, the 5 splittings on the surface 0.29 eV (31%) too low and the 3 recombinations 0.28 eV (22%) too high. In rev-vdW-DF2, 29 differences between them of over 0.2 eV (0.87 on average) were 58% off, and 86% had the right sign. So rev-vdW-DF2 missed our pass mark (0.2 eV and 25%, with differences under 50% off and 85% right in sign). RPBE met it. Trends between faces are barely tested. No measured case had a halogen, a precursor or a large ligand, or was on Mo or a silicide.", "In all 26 whole reactions that were checked against tabulated enthalpies (of metal halides, carbonyls and RuO₄), all four methods put the way from the gaseous precursor to the film too far uphill, by a mean 1.6 to 1.9 eV a molecule (47% to 57% of the mean size). Their spread doesn't show this error, and how it's shared among the steps is unknown.", "A random 162 steps were searched again on PET-MAD alone, about three times as hard and from another seed. In rev-vdW-DF2 its top was over 0.1 eV lower (about 14% of a typical barrier) in 24, and that much higher in 11. Only 10 of the lower ones were converged saddles that lead to the products, and those were at most 0.5 eV lower.", "As a test of the program alone, VASP made r²SCAN+rVV10 single points on the same structures for 1099 steps of smaller fragments without spin. Its barriers differed from our DFT code's by a mean 0.004 eV (0.6% of their mean size), and by at most 0.03."], "outcome": "The top is a saddle that was converged on DFT's forces, with a negative curvature along its mode. DFT relaxations from its two sides gave the structures before and after it. Those could stop at 0.05 eV/Å, so either may be a shelf and no true minimum.", "reaction_energy_eV": {"rev-vdW-DF2": -0.2, "r²SCAN+rVV10": 0.04, "optB88-vdW": -0.38, "RPBE": -0.91, "range": "0.95 eV, 248% of their mean size (0.42 eV without RPBE)", "signs": "differ"}, "in_rev-vdW-DF2": {"apart": {"WO(C2H5)Cl3*": "W to 4 W; C to 1 W; H to 1 W; Cl to 2 W (×2); O to 3 W", "H*": "H to 3 W", "WOCl3*": "W to 4 W; Cl to 1 W (×2); O to 1 W", "C2H6*": "no bond to the slab"}, "along_the_path": {"before": {"eV_against_the_top_on_the_structures_mesh": -0.96, "parting_W1–C2_Å": 2.39, "forming_C2–H13_Å": 2.7, "bonded": "W to 4 W; C to 1 W; Cl to 2 W (×2); O to 3 W; H to 3 W"}, "top": {"eV_against_the_top_on_the_structures_mesh": 0.0, "parting_W1–C2_Å": 2.4, "forming_C2–H13_Å": 1.34, "bonded": "W to 4 W; C to 1 W; Cl to 2 W (×2); O to 3 W; H to 1 W"}, "after": {"eV_against_the_top_on_the_structures_mesh": -1.08, "parting_W1–C2_Å": 5.66, "forming_C2–H13_Å": 1.1, "bonded": "W to 4 W; Cl to 2 W (×2); O to 2 W"}}, "at_the_top": {"bonds_to_the_slab_Å": {"W1–W(s)": [2.57, 2.7, 2.9, 3.01], "C2–W(s)": [2.5], "Cl9–W(s)": [2.59, 2.71], "Cl10–W(s)": [2.56, 2.63], "O12–W(s)": [2.09, 2.15, 2.18], "H13–W(s)": [1.84]}, "own_bonds_Å": {"W1–C2": 2.4, "W1–H4": 1.83, "C2–H4": 1.21, "C2–C5": 1.54, "W1–Cl9": 2.65, "W1–Cl10": 2.71, "W1–Cl11": 2.37, "W1–O12": 2.18, "C2–H13": 1.34}, "bader_charge_e": -1.99, "bader_charges_e": {"W1": 1.08, "C2": -0.25, "C5": 0.02, "Cl9": -0.55, "Cl10": -0.56, "Cl11": -0.57, "O12": -1.14}, "work_function_eV": {"clean": 5.02, "with_it": 5.05}, "d_band_centre_of_the_bonded_atoms_when_clean_eV": 0.0, "largest_move_of_a_slab_atom_Å": 0.16, "wavenumbers_cm-1": "464i 54 62 69 94 101 108 116 129 143 151 161 208 217 227 233 310 325 347 382 445 467 515 769 931 991 1014 1187 1233 1348 1417 1425 1716 1748 1845 2916 2973 2988 3003"}}, "run_times": ["a search for a fragment's poses with the learned potential PET-MAD (76 atoms): 425 s on 16 vCPUs (AMD EPYC).", "a search for a step's saddles with the learned potential PET-MAD, 2 runs (77 atoms): 1,540 to 2,693 s each on 16 vCPUs (AMD EPYC, Intel Xeon).", "rev-vdW-DF2 search for a saddle and its ends in our DFT code, with the learned potential PET-MAD choosing the steps, 3 runs (77 atoms): 4,068 to 8,154 s each on 16 vCPUs (AMD EPYC, Intel Xeon).", "rev-vdW-DF2 relaxation of a slab in our DFT code (64 atoms): 78 s on 16 vCPUs (Intel Xeon).", "rev-vdW-DF2 single point on a slab in our DFT code, with a search for lower electronic states, 3 runs (64 to 77 atoms): 57 to 1,327 s each on 16 vCPUs (AMD EPYC, Intel Xeon).", "r²SCAN+rVV10 single point on a slab in our DFT code, with a search for lower electronic states, 2 runs (64 to 77 atoms): 232 to 778 s each on 16 vCPUs (Intel Xeon).", "optB88-vdW single point on a slab in our DFT code, with a search for lower electronic states, 2 runs (64 to 77 atoms): 48 to 57 s each on 16 vCPUs (AMD EPYC).", "RPBE single point on a slab in our DFT code, with a search for lower electronic states, 2 runs (64 to 77 atoms): 58 to 63 s each on 16 vCPUs (AMD EPYC, Intel Xeon).", "searches for saddles and their ends with a learned potential, and not DFT (77 atoms): 25 s on one shared H100.", "rev-vdW-DF2 force constants of an adsorbate by finite differences in our DFT code, 3 runs (77 atoms): 654 to 2,817 s each on 16 vCPUs (AMD EPYC, Intel Xeon)."]}